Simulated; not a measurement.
{"formula": "ZnFe2O4", "space_group": "Fd-3m", "property": "relaxed structure and ground state", "method": {"name": "B3LYP", "program": "dft", "in_general": "The crystal is relaxed with density functional theory in a plane-wave PAW code, using B3LYP, a hybrid functional that was fitted to molecules, with a fifth of exact exchange, with spin. DFT starts from a learned potential's guess (PET-MAD or PET-OMat) where that lies near the starting structure, and from the starting structure too where the guess goes far. A few collinear magnetic orders are tried wherever a moment survives, and the relaxation keeps the starting symmetry unless such an order lowers it. All this is at 0 K, for perfectly ordered crystals, without zero-point energy, spin–orbit coupling, a Hubbard U or long-range dispersion forces. Here r²SCAN relaxes each crystal first and searches its magnetic orders. B3LYP then relaxes it again on a coarser k-mesh, and its energy is corrected to the usual mesh by the change that r²SCAN shows between the two. In HSE06, where we tested it, that leaves an error of about 2 meV per atom in an insulator, and up to 20 in a metal. Where both functionals give a crystal no moments and a gap of over 0.15 eV, and r²SCAN shows that the coarser mesh displaces its structure, that is corrected in the same way."}, "structure": {"origin_choice": 2, "cell": {"a": 8.513}, "sites": [["Zn", "8a", 0.125, 0.125, 0.125], ["Fe", "16d", 0.5, 0.5, 0.5], ["O", "32e", 0.2606, 0.2606, 0.2606]], "relaxed_in": "B3LYP", "starting_structure": "a measured one from the Crystallography Open Database", "before_relaxation": {"space_group": "Fd-3m", "origin_choice": 2, "cell": {"a": 8.441}, "sites": [["Zn", "8a", 0.125, 0.125, 0.125], ["Fe", "16d", 0.5, 0.5, 0.5], ["O", "32e", 0.2605, 0.2605, 0.2605]]}}, "values": {"volume_Å3_per_atom": 11.02, "density_g_per_cm3": 5.19, "formation_energy_eV_per_atom": -1.741, "band_gap_eV": 2.79, "least_direct_gap_eV": 2.81, "magnetic_order": "antiferromagnetic", "net_spin_moment_μB_per_formula_unit": 0.0, "largest_atomic_spin_moment_μB": 4.0}, "measured": ["Measured at an unlisted temperature: a = 8.441 Å (Levy et al., Physics and Chemistry of Minerals, 2000; COD 9006893). The relaxed volume is 2.6% larger. In the measured cell, the relaxed fractional coordinates put every atom within 0.01 Å of its measured place."], "notes_on_the_results": {"notes": ["Relaxed ZnFe₂O₄: space group Fd-3m, 14 atoms in the primitive cell, 11.02 Å³ per atom, 5.19 g/cm³", "Neighbours: Zn has 4 O at 2.00 Å [ZnO₄ tetrahedron]. Fe has 6 O at 2.04 Å [FeO₆ octahedron, angles 85 to 95°]. O has 1 Zn at 2.00 Å and 3 Fe at 2.04 Å. The shortest Fe–Fe distance is 3.01 Å, Zn–Fe 3.53 Å and Zn–Zn 3.69 Å.", "Formation energy: −1.741 eV per atom, from hcp Zn (space group P6_3/mmc), ferromagnetic bcc Fe (space group Im-3m) and O₂ molecules.", "Magnetism: antiferromagnetic, with no net moment. Spins are opposed in 1/3 of the Fe–Fe pairs at 3.01 Å. The spins form (100) layers 2.1 Å apart, two up and two down. The moments within atomic spheres, whose radii are about 0.4 of each atom's shortest bond and so grow with it, are Fe ±4.00; O ±0.31 and ±0.11 μB. The orders were searched in r²SCAN and in r²SCAN with a U, and the latter's best with opposed spins was then relaxed in B3LYP, as were parallel spins. In B3LYP it lies 5.0 meV per Fe below them. In r²SCAN itself, the best order with opposed spins lies 34 meV per Fe below parallel spins.", "r²SCAN had relaxed the crystal to 10.67 Å³ per atom.", "Band gap (B3LYP): 2.79 eV, indirect. The least direct gap is 2.81 eV. That is in the zone of the magnetic cell, which is twice as large as the crystal's primitive cell and folds its bands. On this structure r²SCAN's gap is 0.98 eV, and its least direct gap is 1.00 eV."]}, "run_times": {"this_calculation": ["r²SCAN single point, 14 runs: from 8 s (14 atoms, 5×5×5 k-mesh, spin-polarised, light settings) to 68 s (14 atoms, 8×8×8 k-mesh, spin-polarised) on 4 vCPUs (Intel Xeon), summing to 6.5 min.", "r²SCAN single point, 2 runs (28 atoms, spin-polarised): 34 s (108 k-points) and 2.5 min (150 k-points) on 16 vCPUs (Intel Xeon).", "r²SCAN relaxation, 3 runs (14 atoms): from 21 s (5×5×5 k-mesh, 6 steps) to 37 s (7×7×7 k-mesh, 3 steps) on 4 vCPUs (Intel Xeon), summing to 90 s.", "r²SCAN relaxation (28 atoms, 36 k-points, spin-polarised, 7 steps): 1.7 min on 16 vCPUs (Intel Xeon).", "r²SCAN+U single point, 11 runs: from 7 s (14 atoms, 4×4×4 k-mesh, light settings) to 3.8 min (28 atoms, 216 k-points, spin-polarised) on 4 vCPUs (Intel Xeon), summing to 7.5 min.", "B3LYP single point, 4 runs (spin-polarised): from 40 s (14 atoms, 4×4×4 k-mesh) to 3.7 min (28 atoms, 32 k-points) on 16 vCPUs (Intel Xeon), summing to 11 min.", "PBEsol+U single point, 2 runs (spin-polarised): 7 s (14 atoms, 16 k-points) and 15 s (28 atoms, 8 k-points) on 4 vCPUs (Intel Xeon).", "B3LYP single point, 3 runs (28 atoms, 32 k-points, spin-polarised): 4.5 to 12 min each on 16 vCPUs (Intel Xeon), summing to 26 min.", "PBEsol+U single point (28 atoms, 8 k-points, spin-polarised): 18 s on 4 vCPUs (Intel Xeon).", "B3LYP relaxation (28 atoms, 32 k-points, spin-polarised, 5 steps): 22 min on 16 vCPUs (Intel Xeon).", "r²SCAN single point, 2 runs (28 atoms, spin-polarised): 59 s (32 k-points) and 3.1 min (108 k-points) on 4 vCPUs (Intel Xeon).", "B3LYP relaxation, 2 runs (spin-polarised): 3.0 min (14 atoms, 4×4×4 k-mesh, 6 steps) and 14 min (28 atoms, 32 k-points, 5 steps) on 16 vCPUs (Intel Xeon).", "r²SCAN single point with band energies, 2 runs (28 atoms, 108 k-points, spin-polarised): 6.1 min (bands at 6 k-points) and 9.1 min (bands at 67 k-points) on 4 vCPUs (Intel Xeon).", "B3LYP single point with band energies (28 atoms, 32 k-points, bands at 2 k-points, spin-polarised): 14 min on 16 vCPUs (Intel Xeon).", "Together these used 28 vCPU-hours."]}}